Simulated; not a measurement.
{"subject": "GaSb with Se on 3.12% of the Sb sites (5.5×10²⁰ cm⁻³)", "series": ["Dopants on 3.12% of the Sb sites of GaSb (5.5×10²⁰ cm⁻³)", "Se on Sb in GaSb"], "host": {"name": "GaSb", "space_group": "F-43m", "conventional_vectors_ang": {"a": [0.0, 0.0, -6.105], "b": [0.0, 6.105, 0.0], "c": [6.105, 0.0, 0.0]}, "about": "Its lattice was relaxed beforehand in our DFT code, with r²SCAN+rVV10.", "conduction_edge_at": "Γ", "valence_edge_at": "Γ"}, "cell": {"about": "One neutral dopant in a periodic cell with the undoped lattice, so the dopants form an ordered array, all of them substitutional, with no pairs, clusters or compensating defects. It doesn't show whether so much can be dissolved, or how much of it would be active in a real sample. In particular, one neutral dopant can't form a negative DX centre by taking another's electron.", "formula": "Ga32Sb31Se", "nearest_dopants_apart_ang": 12.2, "vectors_ang": [[12.209, 0.0, 0.0], [0.0, 12.209, 0.0], [0.0, 0.0, 12.209]]}, "structure": {"method": "r²SCAN in VASP 6.6.1 (our patched build), on a k-mesh of 3×3×3, through Γ, with our own optimiser. PBEsol first relaxed 6 starts with no symmetry in a cell of 64 atoms: the dopant on its site, with its neighbours moved out or in, with a bond broken in either of two ways, and shaken. r²SCAN then relaxed the lowest few there, each with the symmetry that it nearly had, and the best once more with no symmetry and a bond stretched. A form with less symmetry is taken only if it's lower by about 0.03 eV. In r²SCAN, a dopant whose valence differs from the replaced atom's began with a moment, and unless one is given lost it, or was lower without it. A hybrid's own relaxation, which wasn't run, might trap a carrier that this leaves free.", "site": "Sb site, beside 4 Ga", "point_group": "-43m", "keeps_the_site's_symmetry": true, "dopant's_move_ang": 0.0, "bonds_ang": ["Ga 2.612", "Ga 2.612", "Ga 2.612", "Ga 2.612"], "the_replaced_atom's_bonds_ang": ["Ga 2.643", "Ga 2.643", "Ga 2.643", "Ga 2.643"], "atoms_near_the_dopant_ang": ["Se 0.000 0.000 0.000", "Ga -1.508 1.508 1.508", "Ga -1.508 -1.508 -1.508", "Ga 1.508 1.508 -1.508", "Ga 1.508 -1.508 1.508"]}, "lattice_strain": {"method": "r²SCAN in VASP 6.6.1 (our patched build): the doped cell's stress, less the undoped cell's and corrected for the plane waves' cutoff and the forces left on its atoms, over the host's stiffness. This is the strain that would free the cell, to first order, averaged over the dopant's orientations. It includes the free carriers' own effect. The bands below are at the undoped lattice, and the gap's further change is the undoped host's under this strain, in r²SCAN.", "known_error": "Against measured lattices, for 17 dopants in Si, Ge, diamond, GaAs, GaSb and two oxides, the median error in the strain over the dopants' density was 0.25 Å³, or 9%, with every sign right, which passed our check. In those oxides, Nb's in SrTiO₃ was 1% too large, and Sn's in In₂O₃ 37% too small. It has no layered host. ", "mean_linear_strain_percent": -0.002, "linear_strain_over_the_dopants'_density_ang3": -0.04, "gap's_further_change_eV": 0.0}, "bands": {"method": "Each method is a self-consistent run in VASP 6.6.1 (our patched build) on the structure above, with a Gaussian smearing of 0.08 eV and no spin–orbit coupling. Our own script unfolds its orbitals by projecting them on the host's Bloch states. A doped cell's band edge is where most of the weight of the host's edge state has gone, so the dopant's own states may lie in the gap beyond it. Where the dopant splits degenerate states, an edge or valley is the mean of those that fold onto one k-point of the cell. Changes are from the same cell with no dopant, and an edge's own shift is against the mean potential at the cores of the host's atoms beyond the dopant's neighbours. A share on an atom is that of the weight within all the atoms' spheres. Carriers count as free where over half of their orbital (or 35%, if that gives a whole number of them) lies on the host's few states nearest the edge, or nearly all on its nearest dozen, and the edge itself holds some. Two filled orbitals that share one such state evenly count as one. The plane waves reach 430 eV, with the PAW files Ga_d_GW, Sb_GW and Se_GW. The undoped host's Fermi surface for that many carriers comes from fine k-meshes of its primitive cell, in the same method, at 0 K, and gives the rigid bands' values. The unfolded band's shift and slope at 4 pairs of k-points then give the values with the dopant, and those with the same carriers in a uniform background in its place. Those points lie away from the array's Bragg planes, on HSE06's surface for the nearest of 0.5, 1, 2 or 3 carriers in the cell. An ordered array also slows an orbital just by mixing in the host's states that it folds nearby, as a random alloy wouldn't. So the slope is divided by that which the same mixture of up to 14 of the nearest would have in the rigid bands. The Fermi level and the edges keep the array's repulsion between those states, except among nearly level ones, whose mean is taken. The optical mass is ne²/ε₀ωp², with ωp unscreened, so a measured plasma edge lies lower by about √ε∞. It has no enhancement by phonons. None of these functionals has the carriers' dynamical screening, which narrows a real doped crystal's gap, and only the hybrid has part of their exchange. The absorption edge is the lowest vertical transition that the carriers don't block, whether or not it's allowed, with no excitons or band tails. The band that holds no carriers is taken to shift as its edge does. The array folds host states near the conduction edge onto each other, and the dopant's self-consistent potential mixes them. The scattering potential is the root-mean-square matrix element between those that first become nearly level, about 0.14 eV from the edge and 0.89 Å⁻¹ apart, times the cell's volume. Where a second band is nearly level at the same wavevector, the mean includes the element with it too, which may be zero by symmetry. In the Born approximation the rate of scattering between them goes as its square. It isn't a mobility, and says nothing of scattering between other states. It's left out where the dopant mixes them strongly with further levels.", "known_error": "The masses missed our check against measured plasma energies: for 10 pairs of host and dopant, HSE06's median error was 32%, and the meta-GGAs' 19 to 34%. In HSE06, Mo in In₂O₃ got no mass, and counts as a miss. P in Ge was within 1%, Sn in In₂O₃ about 10% too light, C in GaAs 45% too heavy, and Nb in SrTiO₃ 65% too light. Two labs' masses for Al in ZnO themselves differ by a factor of 1.8. The rise of the absorption edge, or of the Fermi level over the valence edge, missed our check: for 10 donors in oxides and GaN, HSE06's was always above the measured one, by a median of 0.24 eV, or 82%, and the meta-GGAs' by 0.23 to 0.29 eV. It had the right order in 39 of the 41 pairs of one lab's samples that differ by over 0.05 eV. The gap's narrowing by carriers missed our check: for Si in β-Ga₂O₃ and Zn in GaAs, HSE06 gave only about 12% of that inferred from measurements, and the meta-GGAs about 5%. In our tests on F in ZnO and Al in Si, a cutoff of 620 eV with finer grids moved the meta-GGAs' change of gap, Fermi level and mass by at most 1%. For Al in 54 atoms of Si, a finer k-mesh moved HSE06's by 3%, 1% and under 1%. The array's shape matters. For 147 dopants in two shapes of cell, scaled to one concentration, r²SCAN's change of gap differed by a median of 0.012 eV (28% of it), and for one in ten by over 0.04 eV, or more than its own size. Between two shapes of cell, for 120 donors and acceptors in r²SCAN, the dopant's effect on the Fermi level differed by a median of 0.006 eV (2% of its depth), and for one in ten by over 0.04 eV (9%). Its effect on the mass differed by under 4% of the mass for nine in ten. ", "r²SCAN, a meta-GGA": {"k_mesh": "5×5×5, through Γ", "spin": "It was run without spin.", "outcome": "Each dopant gives 1 free electron to the host's conduction band, or 5.5×10²⁰ cm⁻³.", "gap_change_eV": -0.066, "conduction_edge": {"shift_eV": -0.143, "weight_kept_percent": 96, "on_the_dopant_percent": 2.5, "split_between": [{"shift_eV": -0.321, "weight_percent": 53}, {"shift_eV": 0.082, "weight_percent": 42}]}, "valence_edge": {"shift_eV": -0.077, "weight_kept_percent": 97, "on_the_dopant_percent": 1.2}, "next_valleys": [{"band": "conduction", "at": "L", "from_the_edge_when_undoped_eV": 0.194, "change_eV": 0.064}, {"band": "conduction", "at": "0.81 of the way from Γ to X", "from_the_edge_when_undoped_eV": 0.557, "change_eV": 0.114}], "free_electrons": {"with_the_dopant": {"fermi_level_above_the_conduction_edge_eV": 0.483, "fermi_level_above_the_valence_edge_eV": 0.923, "absorption_edge's_rise_eV": 0.439, "optical_mass_in_electron_masses": 0.191, "unscreened_plasma_energy_eV": 1.99}, "undoped_in_a_uniform_background": {"gap_change_eV": 0.0, "fermi_level_above_the_conduction_edge_eV": 0.539, "absorption_edge's_rise_eV": 0.561, "optical_mass_in_electron_masses": 0.169, "unscreened_plasma_energy_eV": 2.12}, "undoped_with_rigid_bands": {"fermi_level_above_the_conduction_edge_eV": 0.544, "absorption_edge's_rise_eV": 0.566, "optical_mass_in_electron_masses": 0.169, "unscreened_plasma_energy_eV": 2.12}, "rigid_bands'_change_with_spin_orbit_coupling": {"fermi_level's_depth_eV": -0.003, "optical_mass_percent": 1}}, "band_at_the_fermi_surface": {"slope_over_the_undoped_band's": 0.88, "at_each_pair_of_k_points": [0.86, 0.87, 0.9, 0.89], "with_only_the_seven_nearest_put_down_to_the_array": 0.82, "with_the_array's_own_slowing": 0.72, "weight_kept_percent": 58, "on_the_dopant_percent": 5.8, "mostly_in_its_shell": "s", "on_the_replaced_atom_when_undoped_percent": 1.6}, "scattering_potential_for_electrons_eV_ang3": 170.0, "notes": ["The dopant's effect on the Fermi level's depth is uncertain. Against the uniform background it's -0.06 eV by the sampled k-points, but +0.01 eV by the two cells' own k-meshes, of a depth of 0.48 eV.", "The mass with the dopant is rough, and may change much with the cell, since the band keeps only 58% of its weight at the sampled k-points."]}, "TASK, a meta-GGA made for band gaps": {"k_mesh": "5×5×5, through Γ", "spin": "It was run without spin.", "outcome": "Each dopant gives 1 free electron to the host's conduction band, or 5.5×10²⁰ cm⁻³.", "gap_change_eV": -0.063, "conduction_edge": {"shift_eV": -0.144, "weight_kept_percent": 96, "on_the_dopant_percent": 2.6, "split_between": [{"shift_eV": -0.316, "weight_percent": 57}, {"shift_eV": 0.102, "weight_percent": 39}]}, "valence_edge": {"shift_eV": -0.081, "weight_kept_percent": 97, "on_the_dopant_percent": 1.2}, "next_valleys": [{"band": "conduction", "at": "L", "from_the_edge_when_undoped_eV": 0.225, "change_eV": 0.061}, {"band": "conduction", "at": "0.81 of the way from Γ to X", "from_the_edge_when_undoped_eV": 0.684, "change_eV": 0.109}], "free_electrons": {"with_the_dopant": {"fermi_level_above_the_conduction_edge_eV": 0.473, "fermi_level_above_the_valence_edge_eV": 1.302, "absorption_edge's_rise_eV": 0.443, "optical_mass_in_electron_masses": 0.196, "unscreened_plasma_energy_eV": 1.96}, "undoped_in_a_uniform_background": {"gap_change_eV": -0.005, "fermi_level_above_the_conduction_edge_eV": 0.54, "absorption_edge's_rise_eV": 0.568, "optical_mass_in_electron_masses": 0.174, "unscreened_plasma_energy_eV": 2.09}, "undoped_with_rigid_bands": {"fermi_level_above_the_conduction_edge_eV": 0.546, "absorption_edge's_rise_eV": 0.579, "optical_mass_in_electron_masses": 0.174, "unscreened_plasma_energy_eV": 2.08, "states_at_the_fermi_level_per_eV_cm3": 2.8e+21}}, "band_at_the_fermi_surface": {"slope_over_the_undoped_band's": 0.89, "at_each_pair_of_k_points": [0.87, 0.88, 0.9, 0.9], "with_only_the_seven_nearest_put_down_to_the_array": 0.82, "with_the_array's_own_slowing": 0.71, "weight_kept_percent": 57, "on_the_dopant_percent": 5.8, "mostly_in_its_shell": "s", "on_the_replaced_atom_when_undoped_percent": 1.6}, "scattering_potential_for_electrons_eV_ang3": 180.0, "notes": ["The dopant's effect on the Fermi level's depth is uncertain. Against the uniform background it's -0.07 eV by the sampled k-points, but +0.00 eV by the two cells' own k-meshes, of a depth of 0.47 eV.", "The mass with the dopant is rough, and may change much with the cell, since the band keeps only 57% of its weight at the sampled k-points."]}, "LAK, a meta-GGA made for gaps and bonding": {"k_mesh": "5×5×5, through Γ", "spin": "It was run without spin.", "outcome": "Each dopant gives 1 free electron to the host's conduction band, or 5.5×10²⁰ cm⁻³.", "gap_change_eV": -0.072, "conduction_edge": {"shift_eV": -0.149, "weight_kept_percent": 96, "on_the_dopant_percent": 2.3, "split_between": [{"shift_eV": -0.357, "weight_percent": 46}, {"shift_eV": 0.044, "weight_percent": 49}]}, "valence_edge": {"shift_eV": -0.077, "weight_kept_percent": 97, "on_the_dopant_percent": 1.1}, "next_valleys": [{"band": "conduction", "at": "L", "from_the_edge_when_undoped_eV": 0.126, "change_eV": 0.067}, {"band": "conduction", "at": "0.81 of the way from Γ to X", "from_the_edge_when_undoped_eV": 0.455, "change_eV": 0.119}], "free_electrons": {"with_the_dopant": {"fermi_level_above_the_conduction_edge_eV": 0.402, "fermi_level_above_the_valence_edge_eV": 1.092, "absorption_edge's_rise_eV": 0.352, "optical_mass_in_electron_masses": 0.201, "unscreened_plasma_energy_eV": 1.94}, "undoped_in_a_uniform_background": {"gap_change_eV": -0.005, "fermi_level_above_the_conduction_edge_eV": 0.462, "absorption_edge's_rise_eV": 0.479, "optical_mass_in_electron_masses": 0.176, "unscreened_plasma_energy_eV": 2.07}, "undoped_with_rigid_bands": {"fermi_level_above_the_conduction_edge_eV": 0.464, "absorption_edge's_rise_eV": 0.486, "optical_mass_in_electron_masses": 0.177, "unscreened_plasma_energy_eV": 2.07, "states_at_the_fermi_level_per_eV_cm3": 3.2e+21}}, "band_at_the_fermi_surface": {"slope_over_the_undoped_band's": 0.88, "at_each_pair_of_k_points": [0.85, 0.86, 0.89, 0.89], "with_only_the_seven_nearest_put_down_to_the_array": 0.81, "with_the_array's_own_slowing": 0.71, "weight_kept_percent": 57, "on_the_dopant_percent": 6.0, "mostly_in_its_shell": "s", "on_the_replaced_atom_when_undoped_percent": 1.6}, "scattering_potential_for_electrons_eV_ang3": 180.0, "notes": ["The dopant's effect on the Fermi level's depth is uncertain. Against the uniform background it's -0.06 eV by the sampled k-points, but +0.01 eV by the two cells' own k-meshes, of a depth of 0.40 eV.", "The mass with the dopant is rough, and may change much with the cell, since the band keeps only 57% of its weight at the sampled k-points."]}, "no_result": {"HSE06": "It wasn't run in this cell."}}, "run_times": ["PBEsol relaxation of a doped cell in VASP, 6 runs (64 atoms): 125 to 265 s each on 16 vCPUs (AMD EPYC, Intel Xeon).", "r²SCAN relaxation of a doped cell in VASP, 2 runs (64 atoms): 1,726 to 8,345 s each on 32 vCPUs (AMD EPYC).", "r²SCAN bands of the doped cell in VASP (64 atoms): 1,320 s on 32 vCPUs (AMD EPYC).", "r²SCAN stress of the doped cell in VASP (64 atoms): 2,063 s on 32 vCPUs (AMD EPYC).", "r²SCAN stress of the undoped cell in VASP (64 atoms): 1,330 s on 32 vCPUs (Intel Xeon).", "r²SCAN bands of the undoped cell in VASP (64 atoms): 1,510 s on 32 vCPUs (AMD EPYC).", "r²SCAN bands of the undoped cell with carriers in a uniform background in VASP (64 atoms): 1,366 s on 32 vCPUs (AMD EPYC).", "TASK bands of the doped cell in VASP (64 atoms): 2,085 s on 32 vCPUs (Intel Xeon).", "TASK bands of the undoped cell in VASP (64 atoms): 1,824 s on 32 vCPUs (AMD EPYC).", "TASK bands of the undoped cell with carriers in a uniform background in VASP (64 atoms): 2,585 s on 32 vCPUs (Intel Xeon).", "LAK bands of the doped cell in VASP (64 atoms): 2,532 s on 32 vCPUs (Intel Xeon).", "LAK bands of the undoped cell in VASP (64 atoms): 1,445 s on 32 vCPUs (Intel Xeon).", "LAK bands of the undoped cell with carriers in a uniform background in VASP (64 atoms): 1,053 s on 32 vCPUs (Intel Xeon)."]}